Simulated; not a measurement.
{"formula": "RbAgPuBr6", "space_group": "P-31c", "property": "refractive index and optical absorption", "method": {"name": "r²SCAN+rVV10 by independent particles, moved to HSE06's gap, without excitons, local fields, phonons or spin–orbit coupling", "program": "dft", "known_error": "We have no test on magnets, and in our tests on 54 other crystals with direct gaps over 1.2 eV, it missed the refractive index measured below the gap by 3% on average."}, "notes": ["Spin–orbit coupling, which is left out, splits a partly filled f shell, and may change the gap and this spectrum markedly.", "The onsets share the error of HSE06's gap. We have no test on such magnets, and in our tests on four magnetic dioxides of actinides HSE06 missed the measured gap by 0.3 eV on average.", "Coordinates of k are in the reciprocal axes of the conventional cell.", "The remaining notes are on the crystal's structure and ground state.", "A partly filled 5f shell has several states in r²SCAN, and a calculation can end in one that is up to 0.1 eV per atom above the lowest, with another gap and another ranking of the magnetic orders.", "r²SCAN puts the filled 5f levels of plutonium too high and the empty ones too low, so the real gap may be much wider than r²SCAN's, as it was by 1.5 to 2 eV in our tests of three dioxides.", "The ground state's two gaps alone don't show whether spin–orbit coupling has inverted the bands.", "r²SCAN+rVV10 can choose the wrong magnetic order, or give one to a crystal that really has none."], "caution": "Some of these results are doubtful; see the notes after them.", "structure": {"cell": {"a": 7.184, "c": 14.875}, "sites": [["Rb", "2b", 0, 0, 0], ["Ag", "2c", "1/3", "2/3", 0.25], ["Pu", "2d", "2/3", "1/3", 0.25], ["Br", "12i", 0.0086, 0.3683, 0.6409]], "relaxed_in": "r²SCAN+rVV10", "starting_structure": "a calculated one from the Alexandria database"}, "values": {"refractive_index_at_long_wavelengths": 1.92, "electronic_permittivity": 3.7, "refractive_index_at_589_nm": 1.79, "refractive_index_at_589_nm_by_polarisation": {"across c": 1.76, "along c": 1.86}, "birefringence_at_long_wavelengths": 0.145, "birefringence_at_589_nm": 0.127, "abbe_number": null, "onset_of_direct_absorption_at_1_per_μm_eV": 1.46, "onset_above_band_gap_eV": 0.05, "onset_of_direct_absorption_at_10_per_μm_eV": 1.8, "direct_absorption_at_589_nm_per_μm": 0.06, "efficiency_of_an_ideal_solar_cell_0.5_μm_thick_by_direct_absorption_percent": 24.5}, "ground_state": {"method": "r²SCAN+rVV10", "program": "dft", "energy_above_hull_meV_per_atom": 40, "magnetic_order": "antiferromagnetic", "kind_of_order_is_decided_in_this_method": false}, "notes_on_the_results": {"notes": ["Every transition is moved up by 1.00 eV, which makes the least direct gap 1.46 eV, as in HSE06. The band gap in HSE06 is 1.41 eV, and without phonons nothing is absorbed between the two.", "The transition across r²SCAN+rVV10's least direct gap, at a point near k = (0.33, −0.16, 0.09), is weak: its Kane energy 2|p|²/m is 0.01 eV, as a mean over polarisations (0.02 across c and 0.00 along c). No transition at that point up to 3.0 eV higher has a mean Kane energy of 1 eV.", "The polarisations' onsets lie close together: their spread, from where one reaches 1 per μm to where all do, is 0.06 eV.", "Up to 8 eV, the mean ε₂, smoothed by 0.1 eV, has 6 peaks, of which the lowest in energy and the most prominent are 1.5 at 1.8 eV, 1.1 at 3.9 eV, 1.5 at 5.2 eV and 2.4 at 6.2 eV.", "Light of 589 nm lies above the direct gap, so the index there is the real part of a complex one, which we haven't tested and which can change fast with the wavelength. The mean index rises by 0.1675 from 656 to 486 nm, for an Abbe number of 4.8, which doesn't count, since the crystal absorbs at or near those wavelengths.", "Sunlight (AM1.5G) offers 32.5 mA/cm² above the band gap of 1.41 eV, of which a film 500 nm thick on a mirror, with no reflection at its front, absorbs 24.1 by direct transitions. With only the radiative loss of a perfect absorber with that gap, a film's efficiency would be 24.5%. That is as uncertain as the absorption near the edge.", "The shift exceeds the gap that it corrects, so the strength of the absorption near the edge is uncertain. Where that absorption is strong, the index is uncertain too, even at long wavelengths. In a magnet one shift for all transitions is crude, and those within an ion's own shell, which colour many such crystals, are missing. Its magnetic order, with its orbitals, has less symmetry than the given structure, and so adds to any difference between polarisations. Domains, or warmth, would average that part out. With Pu, spin–orbit coupling could lower the edge by anything from almost nothing to about 1.2 eV, and no value from this spectrum is corrected for that. If p, d or f levels of Pu form a band edge, spin–orbit coupling mixes them, which can brighten a weak or forbidden transition, though not one that parity forbids. r²SCAN+rVV10 misplaces the f levels of Pu, so the transitions from or to them are unreliable.", "The order of its spins splits polarisations that the given structure makes alike, so the spread of the onsets is unsure, and the birefringence may owe something to that order.", "The remaining notes are on the crystal's structure and ground state.", "The ground state's moments on plutonium are the spins alone, without the orbital moments that spin–orbit coupling brings. The real moments on plutonium, and their order, may be quite different, or they may vanish.", "The magnetic order is undecided, since the lowest states are too close to rank with confidence.", "A distortion to a lower symmetry strains the crystal by up to 1.3% and shifts atoms by up to 0.05 Å, which is averaged out in the structure that is given."]}, "run_times": {"this_property": ["HSE06 single point with band energies, 2 runs (18 atoms, 12 k-points, bands at 5 k-points, spin-polarised): 8.5 to 13 min each on 32 vCPUs.", "PBEsol+U single point, 2 runs (18 atoms, 4 k-points, spin-polarised): 28 s to 4.2 min each on 4 vCPUs (Intel Xeon).", "PBEsol+U search for the lowest filling of the orbitals (18 atoms, 4 k-points, spin-polarised, light settings): 2.5 min on 4 vCPUs (Intel Xeon).", "r²SCAN+rVV10 single point with independent-particle optics, 2 runs (18 atoms, 60 k-points, spin-polarised): 4.4 min (1 k-point for the optics, 49 empty bands) and 36 min (136 empty bands, k·p interpolation between the k-points) on 16 vCPUs (Intel Xeon).", "Together these used 23 vCPU-hours."]}}